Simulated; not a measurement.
{"property": "core-level binding energies and their shifts (XPS)", "surface": "hydroxylated monoclinic ZrO₂(-111), with 4.5 bridging OH per nm²", "species": "HCOOH (formic acid), adsorbed whole. 2 of its O are each bonded to 1 Zr of the surface; its C is bonded to 1 O of the surface. It donates 1 hydrogen bond and accepts 1 hydrogen bond. Within the slab 1 Zr–O bond opened and 1 Zr–O bond formed.", "structure_from": "r²SCAN+rVV10 in our DFT code relaxed it, after a search with a learned potential. It's the lowest structure found in which the adsorbate stays whole, but the search also met a lower product of a reaction. In that functional it lies at -1.18 eV from the clean slab and the free adsorbate.", "series": ["Core levels after adsorption of the carboxylic acids, RCOOH, on hydroxylated monoclinic ZrO₂(-111), with 4.5 bridging OH per nm², changing the group R", "Core levels after adsorption of HCOOH on hydroxylated crystalline oxides, changing the oxide", "Core levels after adsorption of HCOOH on monoclinic ZrO₂(-111), changing how the surface is ended"], "slab": "The slab was cut from the bulk crystal, with 3 trilayers, of which the lowest is held. Water was split on it, at places that were sought with the learned potential PET-MAD and ranked in r²SCAN+rVV10. Its back has the same ending, which is held too. Here its cell has 14 H, 80 O, 36 Zr and C in all, on 1.33 nm², which makes 0.75 of the added species per nm². Every OH bridges two Zr, whereas half of those on the like face of HfO₂ are terminal, so the two differ in their sites as well as their cation.", "definition": "A binding energy is the energy that takes one electron out of that atom's core shell, with the other electrons relaxed and the nuclei held, as in the main line of an X-ray photoelectron spectrum (XPS). It counts from the clean face's vacuum level, with the substrate's own lines held where they are on the clean face, as spectra are aligned in practice. A measured spectrum counts from the sample's Fermi level, and so lies several eV lower, so it's the distances between the lines here, the substrate's included, that compare with one. A shift is this line less the other, so that a positive one is a higher binding energy. Its initial-state part is the change in the depth of the shell's Kohn–Sham level without a hole, and its final-state part is the rest, which is negative where the hole is better screened. Satellites, multiplets and vibrations are left out.", "method": "Plane-wave PAW DFT in VASP 6.6.1, in r²SCAN, HSE06 and PBEsol, all on that one structure, with a cutoff of 450 eV, real-space projectors, Gaussian smearing of 0.05 eV, the Γ point, and the Coulomb kernel cut off across the vacuum. The PAW files are H, O, Zr_sv and C. Each energy is the difference of two self-consistent total energies, with and without the hole (ΔSCF). The hole is spherical and has no spin, and the rest of the core is frozen. The runs have no spin. The electron leaves the slab. Our own classical correction turns the thin slab, with a hole in every cell, into a thick solid with one hole. It treats the hole as a charge in a layered dielectric (after Komsa and Pasquarello, Phys. Rev. Lett. 110, 095505, 2013), whose permittivity is the slab's own answer to a field in r²SCAN. With a hole the bands' fillings are held, with few or no empty bands, so VASP's warnings of too few bands and of their order are expected. The energy is minimised until a step gains under 3 meV, or for at most 16 steps (twice, if those still gain over 30), in PBEsol from the ground state's orbitals, and then in each other functional from the last one's. That aims at the state which grows out of the ground state, though where the hole pulls an empty level down, electrons can drift into it. Charges are Bader's, from critic2, and count the hole's own. They're only a rough guide to a shift, since a hole makes its atom's basin swell, and the border between two atoms of one element moves easily. So a species' gain of Bader electrons overstates what the hole draws from the slab, most of all where its atom is bonded to the surface. A bond here is a distance within about 0.4 Å of the sum of two covalent radii.", "scale": "The calculation gives only differences, so each functional is made to match one measured line of each element, which no shift depends on: O 1s at 539.9 eV in H2O gas (as given by Ozaki et al., 2016); C 1s at 290.84 eV in CH4 gas (as given by Wang and Chong, 2025); Zr 3d5/2 at 178.8 eV from the Fermi level in zirconium (as given by the X-Ray Data Booklet), with HSE06 made to match r²SCAN on ZrCl4 gas instead. ", "known_errors": "Our lab check was on OH, water and small molecules on oxides, half of them on TiO₂. r²SCAN missed 14 measured shifts between two lines of one element in one sample by 0.30 eV on average, or 11% of their mean size (HSE06 by 0.31 eV and PBEsol by 0.29 eV), and by 1.1 at most, and had the right sign in 14 of the 14 of 0.2 eV or more. It missed 4 distances between lines of unlike elements by 0.34 eV on average, or 0.16% (HSE06 by 0.26 eV and PBEsol by 0.53 eV), and by 0.5 at most. That met our own marks. It had no case like this one, with such a species on this sort of substrate, so these values' errors may be larger. A transition metal's own line in a compound is less sure: r²SCAN missed 6 measured shifts of Ti, Cr, Fe and Co between gases by 0.45 eV on average, or 18% (HSE06 by 0.30 eV). The scale of Zr is set in a metallic crystal, and carries over to other materials less well. On such scales r²SCAN's binding energies of gases were off from measurements by -0.1 to +0.1 eV for Sn, -1.2 to -0.3 eV for Ti, -1.1 to -0.3 eV for Cr, +0.3 to +0.4 eV for Fe and +0.2 to +0.9 eV for Co (at most 0.3%), and no other element was tested. A distance between such a line and another element's has that error too, and shifts between like compounds should be surer. On the molecules by which we chose the PAW files, r²SCAN's shifts differed on average from those of all-electron PySCF, whose whole core relaxes, by 0.03 eV for O (2%; 8 molecules; 0.05 eV in the final-state part alone), 0.05 eV for C (1%; 10 molecules; 0.03 eV in the final-state part alone) and 0.05 eV for Zr (2%; 4 molecules; 0.05 eV in the final-state part alone). In tests on a few insulators and semiconductors, a line moved by 0.03 eV on average and 0.16 at most with the holes twice as far apart, at the same coverage (21 holes, in PBEsol); by 0.03 eV on average and 0.10 at most with a thicker slab (9 holes, in PBEsol); by 0.01 eV on average and 0.08 at most with a finer k-mesh (15 holes, in PBEsol); by 0.03 eV on average and 0.13 at most with a cutoff of 600 eV and exact projectors (9 holes, in r²SCAN). Between our thin slabs of one compound, the distance of the substrate's own lines from each other varies by up to about 0.4 eV (0.7 in SrTiO₃). No shift of a surface species from a free molecule was checked against measurements, and such a one also has the error of the face's vacuum level. The lines are for this coverage, and include the field of the species in the other cells. In three PBEsol tests outside metals, a quarter of the coverage moved a line by 0.14 to 0.37 eV, or 14 to 27% of the species' change to the vacuum level. A line also depends on its structure: bonds 0.02 Å shorter moved one molecule's Hf 4f by 0.22 eV.", "substrate": {"about": "Its own lines are of a hole on one atom near the clean slab's middle, which is only 5 Å under its outermost atoms, moved by their initial-state shifts to the mean of that element's atoms there.", "binding_energy_eV": {"Zr 3d5/2": {"r²SCAN": 186.1, "HSE06": 186.12, "PBEsol": 185.78}, "O 1s": {"r²SCAN": 534.66, "HSE06": 534.63, "PBEsol": 534.83}}, "standard_deviation_of_those_atoms'_levels_in_r²SCAN_eV": {"Zr": 0.05, "O": 0.22}, "electronic_permittivity_in_the_slab's_middle_in_r²SCAN": 4.9, "change_of_the_vacuum_level_from_the_clean_face's_in_r²SCAN_eV": 0.2}, "lines": [{"line": "O 1s", "atom": "O1", "which_is": "O in HCOOH, bonded to C, and to Zr of the surface", "atoms_like_it_with_itself": 1, "bond_lengths_ang": {"C": [1.34], "surface Zr": [2.13]}, "hydrogen_bonds": ["accepted from O, 1.92 Å from the H"], "height_over_the_clean_face's_outermost_heavy_atom_ang": 0.7, "binding_energy_eV": {"r²SCAN": 535.72, "HSE06": 535.72, "PBEsol": 535.86}, "shifts": [{"from": "the substrate's own line", "eV": {"r²SCAN": 1.06, "HSE06": 1.08, "PBEsol": 1.03}, "initial-state_part_in_r²SCAN_eV": 0.08, "final-state_part_in_r²SCAN_eV": 0.98}, {"from": "free HCOOH's O bonded to C", "eV": {"PBEsol": -3.11}, "initial-state_part_in_r²SCAN_eV": -0.81, "final-state_part_in_r²SCAN_eV": -2.35}], "in_r²SCAN": {"bader_charge_without_and_with_the_hole_e": [-1.24, -0.72], "species'_gain_of_bader_electrons_with_the_hole": 0.35, "correction_for_the_hole's_images_already_included_eV": 2.42}}, {"line": "C 1s", "atom": "C2", "which_is": "C in HCOOH, bonded to H and 2 O, and to O of the surface", "atoms_like_it_with_itself": 1, "bond_lengths_ang": {"H": [1.1], "O": [1.34, 1.42], "surface O": [1.44]}, "height_over_the_clean_face's_outermost_heavy_atom_ang": 0.5, "binding_energy_eV": {"r²SCAN": 293.68, "HSE06": 293.82, "PBEsol": 293.56}, "shifts": [{"from": "free HCOOH's C bonded to H and 2 O", "eV": {"r²SCAN": -2.05, "HSE06": -2.1, "PBEsol": -2.03}, "initial-state_part_in_r²SCAN_eV": 0.3, "final-state_part_in_r²SCAN_eV": -2.35}], "in_r²SCAN": {"bader_charge_without_and_with_the_hole_e": [1.62, 0.44], "species'_gain_of_bader_electrons_with_the_hole": 0.67, "correction_for_the_hole's_images_already_included_eV": 2.42}}, {"line": "O 1s", "atom": "O3", "which_is": "O in HCOOH, bonded to H and C, and to Zr of the surface", "atoms_like_it_with_itself": 1, "bond_lengths_ang": {"H": [0.98], "C": [1.42], "surface Zr": [2.75]}, "hydrogen_bonds": ["donated to O, 1.80 Å from the H"], "height_over_the_clean_face's_outermost_heavy_atom_ang": 0.8, "binding_energy_eV": {"r²SCAN": 537.29, "HSE06": 537.32, "PBEsol": 537.29}, "shifts": [{"from": "the substrate's own line", "eV": {"r²SCAN": 2.63, "HSE06": 2.69, "PBEsol": 2.46}, "initial-state_part_in_r²SCAN_eV": 1.17, "final-state_part_in_r²SCAN_eV": 1.46}, {"from": "free HCOOH's O bonded to H and C", "eV": {"r²SCAN": -3.46, "HSE06": -3.43, "PBEsol": -3.48}, "initial-state_part_in_r²SCAN_eV": -1.34, "final-state_part_in_r²SCAN_eV": -2.12}], "in_r²SCAN": {"bader_charge_without_and_with_the_hole_e": [-1.25, -0.76], "species'_gain_of_bader_electrons_with_the_hole": 0.29, "correction_for_the_hole's_images_already_included_eV": 2.44}}, {"line": "Zr 3d5/2", "atom": "Zr4", "which_is": "surface Zr bonded to 6 O, and to O of the species", "atoms_like_it_with_itself": 2, "bond_lengths_ang": {"O": [2.0, 2.07, 2.08, 2.14, 2.26, 2.32], "species O": [2.75]}, "height_over_the_clean_face's_outermost_heavy_atom_ang": -1.6, "binding_energy_eV": {"r²SCAN": 186.31, "HSE06": 186.36, "PBEsol": 185.99}, "shifts": [{"from": "the substrate's own line", "eV": {"r²SCAN": 0.21, "HSE06": 0.23, "PBEsol": 0.2}, "initial-state_part_in_r²SCAN_eV": 0.11, "final-state_part_in_r²SCAN_eV": 0.1}], "in_r²SCAN": {"bader_charge_without_and_with_the_hole_e": [2.63, 2.67], "correction_for_the_hole's_images_already_included_eV": 2.17}}, {"line": "O 1s", "atom": "O5", "which_is": "surface O bonded to 3 Zr, and to C of the species", "atoms_like_it_with_itself": 1, "bond_lengths_ang": {"Zr": [2.25, 2.26, 2.51], "species C": [1.44]}, "height_over_the_clean_face's_outermost_heavy_atom_ang": -0.9, "binding_energy_eV": {"r²SCAN": 536.21, "HSE06": 536.26, "PBEsol": 536.32}, "shifts": [{"from": "the substrate's own line", "eV": {"r²SCAN": 1.55, "HSE06": 1.62, "PBEsol": 1.49}, "initial-state_part_in_r²SCAN_eV": 0.99, "final-state_part_in_r²SCAN_eV": 0.56}], "in_r²SCAN": {"bader_charge_without_and_with_the_hole_e": [-1.28, -0.77], "correction_for_the_hole's_images_already_included_eV": 2.29}}, {"line": "Zr 3d5/2", "atom": "Zr6", "which_is": "surface Zr bonded to 8 O", "atoms_like_it_with_itself": 1, "bond_lengths_ang": {"O": "2.08 to 2.36"}, "height_over_the_clean_face's_outermost_heavy_atom_ang": -1.9, "binding_energy_eV": {"r²SCAN": 186.31, "HSE06": 186.32, "PBEsol": 185.98}, "shifts": [{"from": "the substrate's own line", "eV": {"r²SCAN": 0.2, "HSE06": 0.2, "PBEsol": 0.2}, "initial-state_part_in_r²SCAN_eV": 0.15, "final-state_part_in_r²SCAN_eV": 0.05}], "in_r²SCAN": {"bader_charge_without_and_with_the_hole_e": [2.67, 2.71], "correction_for_the_hole's_images_already_included_eV": 2.16}}, {"line": "O 1s", "atom": "O7", "which_is": "surface O bonded to H and 2 Zr", "atoms_like_it_with_itself": 1, "bond_lengths_ang": {"H": [0.97], "Zr": [2.18, 2.36]}, "hydrogen_bonds": ["donated to O, 1.92 Å from the H"], "height_over_the_clean_face's_outermost_heavy_atom_ang": -0.3, "binding_energy_eV": {"r²SCAN": 535.36, "HSE06": 535.34, "PBEsol": 535.44}, "shifts": [{"from": "the substrate's own line", "eV": {"r²SCAN": 0.7, "HSE06": 0.71, "PBEsol": 0.61}, "initial-state_part_in_r²SCAN_eV": -0.15, "final-state_part_in_r²SCAN_eV": 0.85}], "in_r²SCAN": {"bader_charge_without_and_with_the_hole_e": [-1.34, -0.83], "correction_for_the_hole's_images_already_included_eV": 2.31}}], "agreement_of_the_functionals": {"shifts_whose_sign_they_agree_on": 9, "shifts_whose_sign_they_disagree_on": 0, "their_mean_span": "0.08 eV, or 5% of the shifts' mean size"}, "clean_face's_top_atoms'_binding_energies_in_r²SCAN_eV": ["O bonded to H and 2 Zr, 0.0 Å deep: 535.68", "O bonded to H and 2 Zr, 0.3 Å deep: 536.22", "Zr bonded to 7 O, 1.2 Å deep: 186.55", "O bonded to 3 Zr, 1.2 Å deep: 534.07", "Zr bonded to 6 O, 1.7 Å deep: 185.88", "O bonded to 4 Zr, 2.6 Å deep: 534.58", "Zr bonded to 7 O, 2.0 Å deep: 186.24", "O bonded to 3 Zr, 1.8 Å deep: 534.34", "O bonded to 3 Zr, 2.8 Å deep: 534.17"], "structure": {"about": "In Å, with z along the outward normal. The atoms with lines are numbered, and the rest of the species and the slab's nearest atoms follow.", "cell_ang": [[11.97, 0.0, 0.0], [-4.981, 11.115, 0.0], [0.0, 0.0, 22.0]], "atoms": ["O1 0.00 0.00 0.00", "C2 -0.36 -1.28 -0.16", "O3 0.64 -2.26 0.10", "Zr4 0.05 -3.49 -2.28", "O5 -0.65 -1.47 -1.57", "Zr6 -2.39 2.38 -2.57", "O7 -2.51 0.67 -0.95", "H 1.47 -1.81 -0.19", "H -1.23 -1.57 0.44", "H -1.77 0.67 -0.33", "O 2.38 -0.49 -1.02", "O -0.01 -3.88 -4.23", "O -1.25 -4.94 -1.59", "O 2.01 -2.84 -2.46", "O -3.75 0.88 -3.04", "Zr 0.60 0.68 -1.93", "O -0.49 2.46 -1.61", "O 1.25 -5.22 -1.89", "Zr -2.60 -0.86 -2.51", "O -3.56 3.25 -0.95", "O -2.09 2.53 -4.80", "H 2.84 0.00 -0.34", "O -4.08 3.59 -3.51", "O -1.44 4.41 -2.99", "O -1.14 0.60 -3.27", "H -3.66 2.54 -0.30", "O -2.06 -2.92 -3.03", "H 3.67 -2.82 -0.30", "O -4.41 -1.47 -1.90", "O 1.55 -0.26 -3.50", "O 4.10 -3.58 -0.71", "Zr 3.34 -1.28 -2.76", "H -3.66 -3.53 -0.39"]}, "run_times": ["the ground state of a slab in VASP, in PBEsol and then r²SCAN and then HSE06, with its answer to a field (131 atoms): 2,602 s on 16 vCPUs (AMD EPYC).", "a core hole of a slab in VASP, in PBEsol and then r²SCAN and then HSE06, 7 runs (131 atoms): 1,430 to 2,900 s each on 16 vCPUs (AMD EPYC, Intel Xeon)."]}